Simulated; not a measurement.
{"material": "AgSbO₃/KTaO₃ on KTaO₃(001)", "family": "junctions of perovskite oxides", "design": {"substrate": "KTaO3", "face": "001", "first": "AgSbO3", "second": "KTaO3"}, "method": "PAW at 520 eV. Each layer is relaxed in r²SCAN as a strained bulk crystal. Its band edges are those of a dielectric-dependent hybrid, which is PBE0 with its share of exact exchange set once to the inverse of the layer's electronic permittivity in r²SCAN. r²SCAN adds the shifts from a finer k-mesh and from spin–orbit coupling. The potentials at the atoms of an r²SCAN superlattice line up the two layers, whose middles are held while the interfaces relax, and the barriers are the mean of its two interfaces'.", "check_against_measurements": {"summary": "The barrier for holes was compared with five measured junctions (Schafranek et al., 2011; Treske et al., 2015; Baniecki et al., 2017; Kim et al., 2019; Hoffmann et al., 2026), which are too few for a verdict. Two of the five are photoemission values that their authors think 0.3 and 0.4 eV too small, and two more junctions were left out since laboratories disagree. Its mean error was 0.58 eV in a value, more than the measured values' mean size of 0.34 eV, and 0.43 eV in a change between two junctions, which beats predicting no change (0.73 eV) only through one of the five. Two barriers calculated as 1.1 eV were measured as 0.16 and 0.30 eV, and one calculated as −0.54 eV as 0.15 eV. HSE06, which hadn't been chosen beforehand, did better on the same five, with 0.37 eV in a value and 0.16 eV in a change. The barrier for electrons did worse than predicting no change, with a mean error of 1.2 eV on six junctions, whose values were derived from valence offsets and gaps, or from tunnelling fits that their authors call underestimates (Kim et al., 2017 and 2019; Cho et al., 2021). Alloys and the gaps are unchecked.", "properties": {"barrier for holes": {"bar": "missed, with too few cases, an error in a change of 0.43 eV, against a bar of 0.35 and 0.73 for predicting no change, and an error in a value of 0.58 eV, against a bar of 0.17", "least_change_taken_as_resolved": "0.75 eV"}}, "failed": {"barrier for electrons": "an error in a change of 0.83 eV, against a bar of 0.13 and 0.27 for predicting no change"}}, "no_result": "A layer has next to no gap in r²SCAN, so it has no permittivity to set the hybrid by.", "run_times": ["r²SCAN relaxation of a strained layer in the DFT code, 4 runs (20 atoms): 20 to 86 s each on 16 vCPUs (AMD EPYC, Intel Xeon).", "r²SCAN bands and permittivity of a strained layer in the DFT code, with no result: 17 s on 16 vCPUs (Intel Xeon).", "r²SCAN bands and permittivity of a strained layer in the DFT code (20 atoms): 50 s on 16 vCPUs (AMD EPYC).", "r²SCAN relaxation of the superlattice (120 atoms): 217 s on 16 vCPUs (AMD EPYC)."]}